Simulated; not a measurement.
{"formula": "K2ZrSi3O9", "space_group": "P6_3/m", "property": "phonon spectrum", "method": {"name": "harmonic phonons by finite displacements in r²SCAN", "program": "Our DFT code for the forces and phonopy 4.13 for the interpolation, with our own scripts for the force constants and sums", "known_error": "In our tests of r²SCAN, 11 of 136 crystals with a measured structure had an imaginary mode, and in 7 crystals whose lowest mode was at 20i to 73i cm⁻¹, VASP's lay within 9 cm⁻¹ of it."}, "notes": ["The force constants are from frozen waves at 4 distinct wavevectors, on a superlattice that is at least 13 Å across.", "The LO–TO splitting is from Born charges and ε∞ found by perturbation theory in our DFT code with r²SCAN.", "The zone's boundary is listed only where a wave doubles the cell.", "The dispersion's lines are in the reciprocal axes of the conventional cell, and run from Γ up to the wave that doubles the primitive cell. A point with * is interpolated, which is least sure for the lowest branches, and can make a real mode imaginary. At ζ = 0 the longitudinal modes have their shift for that direction.", "A negative frequency is an imaginary one.", "The remaining notes are on the crystal's structure and ground state.", "The gap in r²SCAN is typically 20 to 30% too narrow, by our tests."], "caution": "Some of these results are doubtful; see the notes after them.", "structure": {"cell": {"a": 6.927, "c": 10.242}, "sites": [["K", "4f", "1/3", "2/3", 0.0547], ["Zr", "2b", 0, 0, 0], ["Si", "6h", 0.3859, 0.1241, 0.25], ["O", "6h", 0.4841, 0.3949, 0.25], ["O", "12i", 0.0161, 0.7611, 0.6167]], "relaxed_in": "r²SCAN", "starting_structure": "a measured one from the Crystallography Open Database"}, "values": {"has_imaginary_modes": true, "most_imaginary_frequency_cm-1": -26, "most_imaginary_at": "M", "highest_frequency_cm-1": 1156, "optical_frequencies_at_gamma_cm-1": [78, 78, 84, 85, 85, 89, 98, 104, 107, 107, 107, 107, 115, 115, 127, 128, 128, 152, 156, 156, 166, 166, 172, 189, 189, 196, 196, 196, 223, 223, 234, 255, 277, 277, 279, 293, 293, 323, 338, 341, 353, 353, 357, 357, 368, 368, 373, 376, 376, 432, 432, 444, 444, 465, 490, 514, 514, 521, 521, 558, 561, 562, 589, 627, 633, 735, 735, 737, 737, 931, 931, 935, 935, 959, 960, 975, 991, 991, 993, 993, 1017, 1021, 1021, 1023, 1023, 1056, 1156], "frequencies_at_zone_boundary_cm-1": {"M": [-26, 46, 66, 67, 75, 77, 80, 92, 95, 96, 96, 99, 101, 105, 114, 115, 117, 122, 136, 146, 147, 147, 149, 161, 170, 176, 188, 201, 205, 206, 212, 217, 221, 226, 244, 246, 258, 266, 279, 300, 311, 337, 347, 351, 354, 359, 361, 365, 370, 379, 403, 413, 449, 452, 460, 464, 476, 496, 514, 527, 527, 534, 552, 552, 559, 575, 622, 626, 726, 731, 748, 751, 914, 928, 934, 959, 959, 972, 992, 993, 995, 999, 1004, 1016, 1025, 1029, 1033, 1045, 1085, 1131], "L": [49, 49, 68, 68, 86, 86, 86, 86, 92, 92, 99, 99, 104, 104, 117, 117, 124, 124, 131, 131, 147, 147, 165, 165, 168, 168, 180, 180, 194, 194, 209, 209, 238, 238, 251, 251, 267, 267, 287, 287, 328, 328, 346, 346, 354, 354, 359, 359, 380, 380, 410, 410, 444, 444, 460, 460, 480, 480, 523, 523, 537, 537, 552, 552, 568, 568, 624, 624, 728, 728, 747, 747, 929, 929, 933, 933, 959, 959, 992, 992, 995, 995, 1018, 1018, 1030, 1030, 1039, 1039, 1112, 1112], "A": [61, 61, 61, 61, 86, 86, 88, 88, 88, 88, 104, 104, 107, 107, 115, 115, 115, 115, 134, 134, 134, 134, 155, 155, 183, 183, 183, 183, 206, 206, 213, 213, 213, 213, 284, 284, 284, 284, 298, 298, 333, 333, 352, 352, 352, 352, 375, 375, 375, 375, 378, 378, 438, 438, 438, 438, 476, 476, 518, 518, 518, 518, 560, 560, 576, 576, 630, 630, 735, 735, 735, 735, 933, 933, 933, 933, 959, 959, 992, 992, 992, 992, 1022, 1022, 1022, 1022, 1034, 1034, 1145, 1145]}, "dispersion_cm-1": {"(ζ, 0, 0)": {"ζ = 0": [0, 0, 0, 78, 78, 84, 85, 85, 89, 98, 104, 107, 107, 107, 115, 115, 127, 128, 128, 131, 152, 156, 156, 166, 166, 172, 189, 189, 196, 196, 196, 223, 230, 234, 255, 277, 277, 279, 293, 306, 323, 338, 341, 353, 353, 357, 368, 368, 373, 376, 376, 395, 432, 432, 444, 465, 477, 490, 514, 514, 521, 521, 558, 561, 562, 589, 627, 633, 735, 737, 737, 766, 931, 935, 935, 959, 960, 975, 977, 991, 991, 993, 993, 1017, 1021, 1021, 1023, 1056, 1087, 1156], "ζ = 1/4*": [38, 48, 49, 63, 79, 82, 83, 86, 90, 95, 99, 104, 107, 108, 113, 115, 117, 122, 123, 147, 151, 153, 154, 159, 166, 181, 184, 190, 191, 208, 210, 216, 231, 231, 251, 254, 273, 275, 279, 297, 316, 342, 347, 348, 353, 363, 364, 366, 374, 375, 388, 406, 439, 447, 454, 468, 480, 485, 513, 519, 525, 531, 555, 557, 558, 584, 625, 626, 731, 734, 740, 760, 924, 929, 935, 959, 959, 973, 989, 992, 993, 994, 995, 1015, 1021, 1027, 1034, 1049, 1087, 1143], "ζ = 1/2": [-26, 46, 66, 67, 75, 77, 80, 92, 95, 96, 96, 99, 101, 105, 114, 115, 117, 122, 136, 146, 147, 147, 149, 161, 170, 176, 188, 201, 205, 206, 212, 217, 221, 226, 244, 246, 258, 266, 279, 300, 311, 337, 347, 351, 354, 359, 361, 365, 370, 379, 403, 413, 449, 452, 460, 464, 476, 496, 514, 527, 527, 534, 552, 552, 559, 575, 622, 626, 726, 731, 748, 751, 914, 928, 934, 959, 959, 972, 992, 993, 995, 999, 1004, 1016, 1025, 1029, 1033, 1045, 1085, 1131]}, "(ζ, ζ, 0)": {"ζ = 0": [0, 0, 0, 78, 78, 84, 85, 85, 89, 98, 104, 107, 107, 107, 115, 115, 127, 128, 128, 131, 152, 156, 156, 166, 166, 172, 189, 189, 196, 196, 196, 223, 230, 234, 255, 277, 277, 279, 293, 306, 323, 338, 341, 353, 353, 357, 368, 368, 373, 376, 376, 395, 432, 432, 444, 465, 477, 490, 514, 514, 521, 521, 558, 561, 562, 589, 627, 633, 735, 737, 737, 766, 931, 935, 935, 959, 960, 975, 977, 991, 991, 993, 993, 1017, 1021, 1021, 1023, 1056, 1087, 1156], "ζ = 1/3*": [36, 36, 71, 71, 78, 84, 86, 87, 87, 91, 91, 95, 103, 103, 108, 108, 108, 139, 146, 146, 152, 152, 159, 160, 176, 176, 181, 183, 183, 218, 223, 223, 223, 227, 227, 245, 259, 264, 285, 285, 329, 329, 344, 344, 344, 366, 370, 370, 373, 373, 394, 432, 451, 451, 462, 471, 471, 485, 519, 519, 525, 540, 552, 552, 566, 566, 625, 625, 722, 736, 747, 747, 913, 928, 928, 959, 959, 972, 992, 992, 998, 998, 1014, 1018, 1018, 1035, 1040, 1040, 1078, 1128], "ζ = 1/2": [-26, 46, 66, 67, 75, 77, 80, 92, 95, 96, 96, 99, 101, 105, 114, 115, 117, 122, 136, 146, 147, 147, 149, 161, 170, 176, 188, 201, 205, 206, 212, 217, 221, 226, 244, 246, 258, 266, 279, 300, 311, 337, 347, 351, 354, 359, 361, 365, 370, 379, 403, 413, 449, 452, 460, 464, 476, 496, 514, 527, 527, 534, 552, 552, 559, 575, 622, 626, 726, 731, 748, 751, 914, 928, 934, 959, 959, 972, 992, 993, 995, 999, 1004, 1016, 1025, 1029, 1033, 1045, 1085, 1131]}, "(0, 0, ζ)": {"ζ = 0": [0, 0, 0, 78, 78, 84, 85, 85, 98, 103, 104, 107, 107, 107, 107, 115, 115, 127, 128, 128, 153, 156, 156, 166, 166, 172, 189, 189, 196, 196, 196, 223, 223, 234, 277, 277, 279, 293, 293, 304, 323, 338, 353, 353, 357, 357, 368, 368, 373, 376, 376, 386, 432, 432, 444, 444, 465, 490, 514, 514, 521, 521, 558, 561, 562, 589, 627, 633, 735, 735, 737, 737, 931, 931, 935, 935, 959, 960, 991, 991, 993, 993, 1017, 1021, 1021, 1023, 1023, 1056, 1128, 1156], "ζ = 1/4*": [28, 28, 57, 79, 79, 85, 87, 87, 96, 96, 96, 104, 104, 109, 109, 117, 117, 123, 130, 130, 140, 140, 151, 169, 181, 181, 186, 186, 199, 199, 200, 218, 222, 222, 279, 279, 290, 290, 291, 302, 325, 338, 352, 352, 354, 354, 372, 372, 375, 376, 376, 383, 434, 434, 442, 442, 468, 485, 516, 516, 520, 520, 559, 562, 566, 585, 628, 633, 735, 735, 736, 736, 931, 931, 934, 934, 959, 960, 991, 991, 992, 992, 1021, 1021, 1021, 1023, 1023, 1049, 1134, 1153], "ζ = 1/2": [61, 61, 61, 61, 86, 86, 88, 88, 88, 88, 104, 104, 107, 107, 115, 115, 115, 115, 134, 134, 134, 134, 155, 155, 183, 183, 183, 183, 206, 206, 213, 213, 213, 213, 284, 284, 284, 284, 298, 298, 333, 333, 352, 352, 352, 352, 375, 375, 375, 375, 378, 378, 438, 438, 438, 438, 476, 476, 518, 518, 518, 518, 560, 560, 576, 576, 630, 630, 735, 735, 735, 735, 933, 933, 933, 933, 959, 959, 992, 992, 992, 992, 1022, 1022, 1022, 1022, 1034, 1034, 1145, 1145]}}, "density_of_states": {"bin_width_cm-1": 100, "percent_of_modes": [12, 20, 12, 12, 8, 9, 2, 4, 0, 11, 7, 2], "percent_imaginary": "<0.1"}, "mean_frequency_cm-1": null, "zero_point_energy_meV_per_atom": null, "vibrational_entropy_J_per_K_mol_atoms": null, "isochoric_heat_capacity_J_per_K_mol_atoms": null}, "ground_state": {"method": "r²SCAN", "program": "our DFT code", "energy_above_hull_meV_per_atom": 0, "magnetic_order": "none"}, "notes_on_the_results": {"notes": ["There are imaginary modes at 1 of the 4 wavevectors that were calculated. The lowest calculated mode is 26i cm⁻¹ at M. It has 67% of its kinetic energy on O and 23% on Zr. O moves furthest. So the crystal would distort at 0 K, unless zero-point motion prevents it. Heat can make such a structure stable, which harmonic phonons can't show.", "The optical frequencies at Γ are without the shift of the longitudinal modes, which takes none above the highest.", "The sums over the modes don't count as values, since they need every mode to be real. With every imaginary mode taken as a real one of the same size, the sums over the zone give a mean frequency of 442 cm⁻¹, a zero-point energy of 82.3 meV per atom, and at 298 K an entropy of 19.6 and a heat capacity of 17.2 J/(K·mol of atoms). The lowest gap in the spectrum runs from 496 to 513 cm⁻¹."]}, "run_times": {"this_property": ["Our DFT code, r²SCAN single point (30 atoms, 48 k-points): 24 s on 4 vCPUs (AMD EPYC).", "Our DFT code, r²SCAN single point, 76 runs: from 13 s (30 atoms, 48 k-points) to 47 s (60 atoms, 24 k-points) on 16 vCPUs, summing to 36 min.", "Our DFT code, r²SCAN DFPT permittivity and Born charges with their ground state (30 atoms, 48 k-points, further k-points of its own for the field's response): 18 s on 16 vCPUs (AMD EPYC).", "phonopy, phonon spectrum and thermal properties from given force constants (30 atoms): 9 s on 4 vCPUs (AMD EPYC).", "phonopy, phonon density of states from given force constants (30 atoms): 4 s on 4 vCPUs (AMD EPYC).", "phonopy, phonon dispersion from given force constants (30 atoms): 3 s on 4 vCPUs (AMD EPYC).", "Together these used 9.7 vCPU-hours."]}}